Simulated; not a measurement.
{"formula": "CsYZnSe3", "space_group": "Cmcm", "property": "lattice thermal conductivity", "of": {"temperature_K": 600}, "method": {"name": "the phonons' Boltzmann equation with three-phonon, four-phonon and isotope scattering, and wave-like tunnelling between branches, on forces from r²SCAN+rVV10", "program": "The DFT code, phono3py 4.13 and FourPhonon 1.3, with our own scripts for the force constants", "known_error": "In our test of r²SCAN near 300 K on 7 crystals with such strongly damped phonons, it was typically a factor of 1.4 from the measured value, and mostly too low."}, "notes": ["The conductivity is a mean over directions, for the perfect lattice as it is at 0 K, whether or not that survives to this temperature.", "The force constants were fitted to the forces in 118 randomly displaced supercells, with Born charges found by perturbation theory with r²SCAN.", "The strongest bonds set the cubic forces' share, which says little of a loosely held atom.", "The carriers' medians are weighted by the heat that each mode carries, and that of the free path needn't be the product of the other two. These medians follow whichever modes still carry the heat, so more scattering can raise them.", "The carriers' speed along a direction is only its part that way, and the figures that name no direction are of the mean.", "Branches are counted from the lowest at each wavevector.", "The phonons' mesh has 750 wavevectors, and a listed mode's share of the heat is that of all its equivalent wavevectors together. The modes nearest Γ also stand for the longer waves that the mesh misses, so their shares, and those of the lowest frequencies, depend on the mesh. The four-phonon rates are sampled at random, so the lifetime and share of a mode that is scattered mostly that way can be far off.", "Tunnelling between branches is in the conductivity, and is left out of the shares of the heat and of the medians.", "An element's sites are numbered in the order in which the structure lists them.", "Wavevectors q are in the reciprocal axes of the conventional cell. After ≡ comes the shortest equivalent one.", "The remaining notes are on the crystal's structure and ground state.", "The gap in r²SCAN+rVV10 is typically 20 to 30% too narrow, by our tests."], "caution": "Some of these results are doubtful; see the notes after them.", "values": {"conductivity_W_per_m_K": 0.83, "conductivity_by_axis_W_per_m_K": {"a": 1.3, "b": 0.42, "c": 0.81}, "isotopically_pure_conductivity_W_per_m_K": 0.84, "conductivity_in_100_nm_grains_W_per_m_K": 0.73, "conductivity_by_axis_within_one_100_nm_grain_W_per_m_K": {"a": 1.1, "b": 0.35, "c": 0.74}, "frequency_below_which_heat_is_carried_in_100_nm_grains_cm-1": {"50%": 52, "90%": 153}, "percent_of_heat_by_the_lowest_three_branches_in_100_nm_grains": 44, "lattice_thermal_diffusivity_mm2_per_s": 0.6, "isochoric_heat_capacity_MJ_per_m3_K": 1.39, "heat_carriers": {"median_free_path_nm": 5.6, "median_speed_km_per_s": 1.5, "median_lifetime_ps": 3.9, "percent_of_heat_capacity_that_carries_half_the_heat": 2.8}, "heat_carriers_along_the_best_direction": {"median_speed_km_per_s": 1.4, "median_lifetime_ps": 3.7, "percent_of_heat_capacity_that_carries_half_the_heat": 2.0}, "heat_carriers_along_the_worst_direction": {"median_speed_km_per_s": 1.1, "median_lifetime_ps": 7.0, "percent_of_heat_capacity_that_carries_half_the_heat": 0.31}, "frequency_below_which_heat_is_carried_cm-1": {"50%": 45, "90%": 137}, "percent_of_heat_by_frequency_cm-1": {"0 to 20": 14, "20 to 40": 30, "40 to 60": 20, "60 to 80": 13, "80 to 100": 7, "100 to 120": 4, "120 to 140": 2, "140 to 160": 2, "160 to 180": 2, "180 to 200": 3, "over 200": 3}, "percent_of_heat_by_branch": {"1": 12, "2": 16, "3": 23, "4": 7, "5": 5, "6": 3, "7 to 36": 35}, "modes_that_carry_the_most_heat": [{"branch": 3, "at": "q = (1/15, 0, 0)", "equivalent_wavevectors": 2, "frequency_cm-1": 20, "speed_km_per_s": 3.6, "lifetime_ps": 36, "percent_of_heat": 4.1}, {"branch": 3, "at": "q = (0, 1/5, 0)", "equivalent_wavevectors": 2, "frequency_cm-1": 12, "speed_km_per_s": 2.7, "lifetime_ps": 46, "percent_of_heat": 2.0}, {"branch": 2, "at": "q = (0, 0, 1/5)", "equivalent_wavevectors": 2, "frequency_cm-1": 13, "speed_km_per_s": 2.1, "lifetime_ps": 37, "percent_of_heat": 1.7}, {"branch": 3, "at": "q = (1/15, 1/5, 0)", "equivalent_wavevectors": 4, "frequency_cm-1": 23, "speed_km_per_s": 3.5, "lifetime_ps": 10, "percent_of_heat": 1.7}, {"branch": 2, "at": "q = (1/15, 0, 0)", "equivalent_wavevectors": 2, "frequency_cm-1": 12, "speed_km_per_s": 2.2, "lifetime_ps": 40, "percent_of_heat": 1.6}, {"branch": 2, "at": "q = (1/15, 0, 1/5)", "equivalent_wavevectors": 4, "frequency_cm-1": 20, "speed_km_per_s": 2.2, "lifetime_ps": 17, "percent_of_heat": 1.3}, {"branch": 2, "at": "q = (1/15, 1/5, 1/5)", "equivalent_wavevectors": 8, "frequency_cm-1": 21, "speed_km_per_s": 2.1, "lifetime_ps": 11, "percent_of_heat": 1.2}, {"branch": 2, "at": "q = (1/15, 1/5, 0)", "equivalent_wavevectors": 4, "frequency_cm-1": 13, "speed_km_per_s": 2.0, "lifetime_ps": 22, "percent_of_heat": 1.2}], "heat_capacity_weighted_anharmonic_linewidth_percent_of_frequency": 4.6, "cubic_forces_at_classical_thermal_displacements_percent_of_harmonic": 29, "four_phonon_percent_of_heat_carrying_phonons_scattering": 21, "tunnelling_percent_of_conductivity": 16}, "structure": {"cell": {"a": 4.129, "b": 15.784, "c": 10.908}, "sites": [["Cs", "4c", 0, 0.2589, 0.25], ["Y", "4a", 0, 0, 0], ["Zn", "4c", 0, 0.5409, 0.25], ["Se", "4c", 0, 0.946, 0.25], ["Se", "8f", 0, 0.3807, 0.5587]], "relaxed_in": "r²SCAN+rVV10", "starting_structure": "a measured one from the Crystallography Open Database"}, "ground_state": {"method": "r²SCAN+rVV10", "program": "dft", "energy_above_hull_meV_per_atom": 0, "magnetic_order": "none"}, "notes_on_the_results": {"notes": ["The conductivity would be 26% higher without four-phonon scattering, and 1% lower in the relaxation-time approximation.", "Our own correction for the longest sound waves, which phono3py's mesh samples poorly, gives 8% of the conductivity.", "The grains' walls are taken to scatter every phonon. The conductivity in grains includes 0.13 W/(m K) of tunnelling, which was calculated again with the walls' scattering added to the modes' widths. The values by axis within one grain include tunnelling.", "Tunnelling isn't calculated again for the mean values without four-phonon scattering and with one isotope of each element, but is held at 0.13 W/(m K).", "By the fitted force constants, the lowest optical mode at Γ is 39 cm⁻¹, with 46% of its kinetic energy on Cs, 31% on Se (19% on Se2 and 12% on Se1) and 19% on Y; and the lowest mode of the waves that double the cell, at the zone-boundary point q = (1, 0, 0) ≡ (0, 1, 0), is 22 cm⁻¹, moving the atoms mostly along c, with 54% of its kinetic energy on Se (33% on Se2 and 21% on Se1), 24% on Y and 15% on Zn. Under 40 cm⁻¹ the fit can be off by tens of cm⁻¹, and can hide a weak instability. A mode can be low because its atoms are heavy, so these shares needn't show which atom is held most loosely.", "At 600 K its phonons are strongly damped. Heat then also shifts their frequencies, which is left out, and can change the value by a third or more.", "A separate calculation of its harmonic spectrum, by frozen waves, found no imaginary mode at its own wavevectors."]}, "run_times": {"this_property": ["Drawing of randomly displaced supercells: 2 s on 4 vCPUs (AMD EPYC).", "r²SCAN+rVV10 single point, 122 runs: from 9 s (36 atoms, 8 k-points) to 48 s (60 atoms, 18 k-points) on 16 vCPUs (AMD EPYC), summing to 38 min.", "r²SCAN DFPT permittivity and Born charges with their ground state (12 atoms, 81 k-points, further k-points of its own for the field's response): 76 s on 16 vCPUs (Intel Xeon).", "phono3py and FourPhonon, phonon Boltzmann transport with three-phonon scattering and randomly sampled four-phonon processes, after a fit of force constants to given forces (12 atoms, 750 three-phonon q-points): 4.7 min on 16 vCPUs (AMD EPYC).", "Together these used 12 vCPU-hours."]}}